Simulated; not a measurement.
{"formula": "NaLa(CO3)2", "space_group": "Pmc2_1", "property": "lattice thermal conductivity", "of": {"temperature_K": 600}, "method": {"name": "the phonons' Boltzmann equation with three-phonon, four-phonon and isotope scattering, and wave-like tunnelling between branches, on forces from r²SCAN", "program": "The DFT code, phono3py 4.13 and FourPhonon 1.3, with our own scripts for the force constants", "known_error": "In our tests near 300 K, some in PBEsol, crystals that were too anharmonic for this method or had imaginary modes came out at 0.3 to 4 times the measured value."}, "notes": ["The crystal is taken as perfectly ordered, and any mixing of its elements on one kind of site, as in a solid solution, would usually lower the conductivity, and greatly if their masses differ widely.", "An element's sites are numbered in the order in which the structure lists them.", "Wavevectors q are in the reciprocal axes of the conventional cell.", "The remaining notes are on the crystal's structure and ground state.", "The gap in r²SCAN is typically 20 to 30% too narrow, by our tests."], "caution": "Some of these results are doubtful; see the notes after them.", "values": {"conductivity_W_per_m_K": null}, "structure": {"cell": {"a": 5.171, "b": 6.439, "c": 7.188}, "sites": [["Na", "2a", 0, 0.0231, 0], ["La", "2b", 0.5, 0.365, 0.2986], ["C", "2a", 0, 0.4675, 0.969], ["C", "2b", 0.5, 0.0863, 0.7161], ["O", "2a", 0, 0.3557, 0.3866], ["O", "2b", 0.5, 0.2673, 0.6385], ["O", "4c", 0.2174, 0.3788, 0.0049], ["O", "4c", 0.288, 0.0081, 0.2527]], "relaxed_in": "r²SCAN", "starting_structure": "a calculated one from the Materials Project"}, "ground_state": {"method": "r²SCAN", "program": "dft", "energy_above_hull_meV_per_atom": 0, "magnetic_order": "none"}, "notes_on_the_results": {"notes": ["The conductivity isn't settled, since the calculation gives its phonons a mean width of 11.2% of their frequencies, which is too wide for the method, whose limit is 8%. That width may be the method's error, since the crystal has stiff bonds, with phonons up to 1555 cm⁻¹, and where such bonds swing, as in a molecular ion, this method can overstate four-phonon scattering. Without four-phonon scattering, whose calculated rates are unsure once they are so high, the mean width would be 3.5%. The fitted force constants give no imaginary phonon.", "The solution itself came to 1.05 W/(m K), as a mean over directions. That and the figures below may be far off, and count as no values. In our tests, crystals that were too anharmonic mostly came out at 0.4 to 0.9 times their measured conductivities, but CuI at 4 times. The force constants were fitted to the forces in 70 randomly displaced supercells, with Born charges found by perturbation theory with r²SCAN.", "By direction, the solution came to 1.17 W/(m K) along a, 0.90 along b and 1.08 along c.", "The heat capacity is 2.88 MJ/(m³ K). In displacements as large as classical thermal motion's, the cubic forces are 19% of the harmonic ones. The strongest bonds set that figure, which says little of a loosely held atom. Over all the modes, most of which carry little heat, the phonons' widths are on average 11.2% of their frequencies, and would be 3.5% without four-phonon scattering. Four-phonon collisions make 41% of the scattering of those that carry the heat.", "Half of the heat is carried by phonons below 55 cm⁻¹, and nine tenths below 193, in a spectrum that reaches 1555 and whose widest gap runs from 328 to 657. Half is carried by free paths of over 5.4 nm, in modes that hold 0.50% of the heat capacity. Half is carried by phonons that are faster than 2.7 km/s, and half by those that live longer than 1.6 ps. These medians follow whichever modes still carry the heat, so more scattering can raise them.", "By frequency, in steps of 50 cm⁻¹ from zero, the shares of the heat are 43, 38, 6, 4, 4 and 1%, with 5% above 300. By branch, counted from the lowest at each wavevector, the first 6 carry 19, 31, 27, 3, 3 and 1%, and the other 54 together 16%.", "These are the 8 modes with the largest shares of the heat on this mesh of 315 wavevectors, each with its number of equivalent wavevectors, its frequency, speed and lifetime, and their joint share: branch 3 at q = (0, 0, 1/5), ×2, 47 cm⁻¹, 4.8 km/s, 5.1 ps, 5.8%; branch 3 at q = (1/9, 0, 0), ×2, 46 cm⁻¹, 6.1 km/s, 3.1 ps, 4.0%; branch 2 at q = (0, 1/7, 0), ×2, 22 cm⁻¹, 2.9 km/s, 12 ps, 3.6%; branch 3 at q = (1/9, 1/7, 1/5), ×8, 71 cm⁻¹, 4.5 km/s, 1.2 ps, 3.2%; branch 2 at q = (0, 0, 1/5), ×2, 28 cm⁻¹, 3.0 km/s, 7.1 ps, 3.1%; branch 3 at q = (1/9, 0, 1/5), ×4, 63 cm⁻¹, 5.1 km/s, 1.6 ps, 3.1%; branch 3 at q = (0, 1/7, 1/5), ×4, 63 cm⁻¹, 4.8 km/s, 1.8 ps, 3.0%; branch 2 at q = (1/9, 0, 1/5), ×4, 36 cm⁻¹, 3.0 km/s, 4.3 ps, 2.8%. The modes nearest Γ also stand for the longer waves that the mesh misses, so their shares, and those of the lowest frequencies, depend on the mesh. The four-phonon rates are sampled at random, so the lifetime and share of a mode that is scattered mostly that way can be far off.", "It would be 52% higher without four-phonon scattering, the same with one isotope of each element, and the same by relaxation times. Tunnelling between modes gives 52% of it, or 0.55 W/(m K), which is left out of the shares of the heat above. Our own correction for the longest sound waves, which phono3py's mesh samples poorly, gives 9% of the conductivity. In grains of 100 nm, whose walls scatter every phonon, it is 1.01 W/(m K), or 96% as much. That includes 0.55 W/(m K) of tunnelling, which was calculated again with the walls' scattering added to the modes' widths. Of the heat in those grains, tunnelling aside, half is carried below 57 cm⁻¹ and nine tenths below 204, and the lowest three branches carry 75%. With tunnelling, the conductivity within such a grain is 1.13 W/(m K) along a, 0.87 along b and 1.02 along c. Tunnelling isn't calculated again for the mean values without four-phonon scattering and with one isotope of each element, but is held at 0.55 W/(m K).", "By the fitted force constants, the lowest optical mode at Γ is 98 cm⁻¹, moving the atoms mostly along a, with 85% of its kinetic energy on La and 12% on O; and the lowest mode of the waves that double the cell, at q = (0, 1/2, 0), is 52 cm⁻¹, moving the atoms mostly along a, with 62% of its kinetic energy on La and 32% on O (16% on O3). A mode can be low because its atoms are heavy, so these shares needn't show which atom is held most loosely.", "At 600 K its phonons are strongly damped. Heat then also shifts their frequencies, which is left out, and can change the value by a third or more. The widths and the four-phonon share may be too high, and the conductivity too low, since the crystal has stiff bonds, with phonons up to 1555 cm⁻¹, and where such bonds swing, as in a molecular ion, this method can overstate four-phonon scattering.", "A separate calculation of its harmonic spectrum, by frozen waves, found no imaginary mode at its own wavevectors."]}, "run_times": {"this_property": ["Drawing of randomly displaced supercells: 2 s on 4 vCPUs (AMD EPYC).", "r²SCAN single point, 68 runs: from 7 s (80 atoms, 4 k-points) to 18 s (100 atoms, 6 k-points) on 16 vCPUs (AMD EPYC), summing to 12 min.", "r²SCAN single point, 6 runs (60 atoms): from 16 s to 20 s (both of those: 6 k-points) on 4 vCPUs (AMD EPYC), summing to 1.8 min.", "r²SCAN DFPT permittivity and Born charges with their ground state (20 atoms, 48 k-points, further k-points of its own for the field's response): 9 s on 16 vCPUs (AMD EPYC).", "phono3py and FourPhonon, phonon Boltzmann transport with three-phonon scattering and randomly sampled four-phonon processes, after a fit of force constants to given forces (20 atoms, 315 three-phonon q-points): 7.9 min on 16 vCPUs (AMD EPYC).", "Together these used 5.5 vCPU-hours."]}}